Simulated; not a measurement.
{"formula": "Rb2HgTeS", "space_group": "P2_1/m", "property": "relaxed structure and formation energy", "method": {"name": "r²SCAN+rVV10", "program": "dft"}, "notes": ["A learned potential took the relaxation's first steps, and DFT finished it. No distortion of lower symmetry was looked for, except any that an order of spins or orbitals brings, so the crystal may be unstable against one.", "The values with spin–orbit coupling rest on a further run, with no atom moved. All the others leave it out.", "The hull is built from a list of measured and predicted phases of these elements, in the same method. Most of those were relaxed by a learned potential and then loosely by DFT, which in a few left the potential's cell as it was.", "A label such as Rb1 counts that element's sites, in the structure's order.", "Our list of phases has no other structure of this formula, so none was compared.", "The gap in r²SCAN+rVV10 is typically 20 to 30% too narrow, by our tests."], "values": {"formation_energy_eV_per_atom": -0.933, "energy_above_hull_meV_per_atom": 25, "cohesive_energy_eV_per_atom": 2.53, "band_gap_eV": 1.22, "gap_is_direct": true, "least_direct_gap_eV": 1.22, "density_g_per_cm3": 4.67, "volume_Å3_per_atom": 37.81, "magnetic_order": "none", "formation_energy_with_spin_orbit_eV_per_atom": -0.941, "band_gap_with_spin_orbit_eV": 1.2, "least_direct_gap_with_spin_orbit_eV": 1.2, "dimensions_of_bonding": 3, "is_polar": false, "nearest_neighbours_Å": {"Hg–S": 2.4, "Hg–Te": 2.82, "Rb–S": 3.19}, "neighbours": {"Rb1": "2 S at 3.22 Å (92° apart), 3 Te (2 at 3.80 and 1 at 3.87 Å) and 3 Hg (1 at 3.87 and 2 at 3.94 Å) [1 more Te at 4.55 Å]", "Rb2": "3 S (1 at 3.19 and 2 at 3.27 Å), 3 Hg (1 at 3.85 and 2 at 3.94 Å) and 2 Te at 3.87 Å [1 more Te at 4.41 Å]", "Hg": "1 S at 2.40 Å and 2 Te at 2.82 Å [HgSTe₂ trigonal plane]", "Te": "2 Hg at 2.82 Å (110° apart) and 5 Rb (2 at 3.80 and 3 at 3.87 Å)", "S": "1 Hg at 2.40 Å and 5 Rb (1 at 3.19, 2 at 3.22 and 2 at 3.27 Å)"}, "lowest_mixture_of_other_formulas": [{"formula": "Rb2HgS2", "space_group": "Pbam", "share_of_atoms": 0.5, "formation_energy_eV_per_atom": -1.011, "structure_is_from": "our own calculations"}, {"formula": "Rb2HgTe2", "space_group": "Ibam", "share_of_atoms": 0.5, "formation_energy_eV_per_atom": -0.904, "structure_is_from": "OQMD"}], "energy_above_that_mixture_meV_per_atom": 25}, "structure": {"cell": {"a": 8.22, "b": 4.623, "c": 10.373, "beta": 106.4}, "sites": [["Rb", "2e", 0.1783, 0.25, 0.3945], ["Rb", "2e", 0.2188, 0.25, 0.9672], ["Hg", "2e", 0.5173, 0.25, 0.7405], ["Te", "2e", 0.6885, 0.25, 0.3028], ["S", "2e", 0.8211, 0.25, 0.8213]], "relaxed_in": "r²SCAN+rVV10", "before_relaxation": {"source": "a calculated one from the Alexandria database", "space_group": "P2_1/m", "cell": {"a": 8.533, "b": 4.667, "c": 10.787, "beta": 107.99}, "sites": [["Rb", "2e", 0.1823, 0.25, 0.3883], ["Rb", "2e", 0.2057, 0.25, 0.9648], ["Hg", "2e", 0.506, 0.25, 0.7447], ["Te", "2e", 0.6986, 0.25, 0.3023], ["S", "2e", 0.8063, 0.25, 0.8211]]}}, "notes_on_the_results": {"notes": ["Through its 2 Te and 1 S, Hg shares corners with 2 Hg (Hg–Te–Hg 110°). That count leaves out Rb.", "The formation energy is relative to bcc Rb, solid Hg, trigonal Te and orthorhombic S₈.", "The relaxed crystal is itself among the listed phases, one from Alexandria.", "No moments survive from a start with parallel spins.", "The band gap is direct, at Γ."], "on_the_method": {"known_error": "On compounds with a large volume per atom in our tests, it missed measured formation enthalpies by 0.06 eV per atom and volumes by 1.7% on average. Its competing phases and elements may have used any of our builds. Put on one zero, their energies agreed within 0.13 meV per atom in nine of ten, but about one magnetic run in fifty ended in another state."}}, "run_times": {"relaxation_and_ground_state": ["The learned potential PET-MAD, first guess at the structure, which DFT may not use (10 atoms): 14 s on 4 vCPUs (AMD EPYC).", "r²SCAN+rVV10 single point, 2 runs (10 atoms): 9 s (18 k-points) and 17 s (30 k-points, spin-polarised) on 4 vCPUs (Intel Xeon).", "r²SCAN+rVV10 relaxation, 2 runs (10 atoms): 10 s (96 k-points, 4 steps) and 21 s (30 k-points, 7 steps) on 16 vCPUs.", "r²SCAN+rVV10 single point with band energies (10 atoms, 30 k-points, bands at 70 k-points): 7 s on 16 vCPUs (AMD EPYC).", "r²SCAN+rVV10 single point with band energies (10 atoms, 30 k-points, bands at 5 k-points): 11 s on 4 vCPUs (Intel Xeon).", "r²SCAN+rVV10+SOC single point with band energies (10 atoms, 18 k-points, bands at 12 k-points): 9 s on 16 vCPUs (AMD EPYC).", "Together these used 16 vCPU-minutes."]}}